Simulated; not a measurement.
{"formula": "NbRu3", "space_group": "Pm-3m", "property": "orbital make-up of the electronic states", "method": {"name": "r²SCAN, with Löwdin's projections of the states", "program": "our DFT code", "known_error": "In our tests on 61 crystals, our DFT code and VASP agreed within 0.05 eV on a centre and 1 point on a share nine times in ten, but another choice of orbitals often changes a share by 10 to 60% of itself, and typically moves a centre by 0.1 eV, or by 0.3 for an early metal's d and 0.7 for a metal's p."}, "notes": ["Our DFT code projects the states on free atoms' orbitals, made orthogonal by Löwdin's method, and our own script averages over energy, so counts and shares are approximate.", "A shell's centre is the mean energy of the middle 80% of its filled states, over all its element's atoms, and its marks are the means around their 10% and 90% points. Its count includes its share of the bonds, so a formally empty shell has one too.", "Energies are from the Fermi level, and states are counted down to −12 eV, or −17 for Nb 4d. A shell may have gaps between its marks, so its centre is a mean and needn't be a level. Weight in a distant band can pull a mark far out, and the centre too.", "Densities of states are of both spins, and are converged to about 5%, except beside narrow peaks and in dips. Those at the Fermi level are averaged over about 0.1 eV, so beside a steep edge they take in its tail.", "The rest of the states lies in shells that aren't named, such as most elements' outer s, or in no orbital, as between the atoms. Most metals' empty p shells aren't projected on, so their neighbours' counts and shares take in part of that weight."], "values": {"filled_shells": {"Nb 4d": {"electrons_per_atom": 4.1, "centre_eV": -2.84, "lower_mark_eV": -5.0, "upper_mark_eV": -0.6}, "Ru 4d": {"electrons_per_atom": 7.2, "centre_eV": -2.64, "lower_mark_eV": -4.8, "upper_mark_eV": -0.6}}, "states_at_the_fermi_level_per_eV_per_atom": 1.03, "mean_states_per_eV_per_atom_in_ranges_from_the_fermi_level": {"−1.5 to 0 eV": 1.3, "−0.3 to 0 eV": 1.2, "0 to 0.3 eV": 1.02, "0 to 1.5 eV": 0.63}, "shares_at_the_fermi_level_percent": {"Ru 4d": 74, "Nb 4d": 15, "the rest": 11}, "states_at_the_fermi_level_per_eV_per_atom_of_its_element": {"Nb 4d": 0.6, "Ru 4d": 1.02}}, "structure": {"cell": {"a": 3.872}, "sites": [["Nb", "1a", 0, 0, 0], ["Ru", "3c", 0, 0.5, 0.5]], "relaxed_in": "r²SCAN", "starting_structure": "a calculated one from the Materials Project"}, "ground_state": {"method": "r²SCAN", "program": "our DFT code", "energy_above_hull_meV_per_atom": 25, "magnetic_order": "none"}, "notes_on_the_results": {"notes": ["Within 1.5 eV of the Fermi level the density of states, per eV and atom and averaged over about 0.1 eV, is highest (2.09) at the lower end of that range. Within 1.5 eV of the Fermi level it is lowest (0.39) at +1.05 eV."]}, "run_times": {"this_property": ["Our DFT code, r²SCAN single point with density of states (4 atoms, 9×9×9 k-mesh, 17×17×17 k-mesh for the density of states): 13 s on 4 vCPUs (Intel Xeon)."]}}